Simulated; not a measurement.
{"formula": "Ca2Pt3O8", "space_group": "R-3m", "property": "electric field gradients and quadrupole couplings", "method": {"name": "r²SCAN", "program": "dft", "known_error": "In our tests on 74 crystals, 83 quadrupole couplings of various elements lay typically 10% from the measured ones, and within 25% four times in five, though small ones can be far off."}, "notes": ["The gradients are for atoms at rest. Vzz is the tensor's principal value of largest size. A coupling is the size of eQVzz/h, for the isotope's tabulated quadrupole moment Q (Stone, IAEA, INDC(NDS)-0833, 2021). A site's number counts its element's sites in the structure's order.", "Spin–orbit coupling is left out, which can move the gradients at and beside Pt. In our tests it moved some heavy elements' by next to nothing, and Bi's in Bi₂Se₃ by over half.", "The remaining notes are on the crystal's structure and ground state.", "In our tests on compounds of Rh, Ir, Pd, Pt or Au with oxygen or a halogen, the gap in r²SCAN was typically 30 to 50% narrower than HSE06's, which may itself be too wide."], "caution": "The crystal's structure or ground state is in some doubt; see the notes after the results.", "structure": {"cell": {"a": 6.223, "c": 15.366}, "sites": [["Ca", "6c", 0, 0, 0.3548], ["Pt", "9d", 0.5, 0, 0.5], ["O", "6c", 0, 0, 0.1045], ["O", "18h", 0.149, 0.851, 0.2377]], "relaxed_in": "r²SCAN", "starting_structure": "a measured one from the Crystallography Open Database"}, "values": {"sites": {"Ca": {"Vzz_1e21_V_per_m2": -3.02, "asymmetry": 0.0, "isotope": "43Ca", "quadrupole_coupling_size_MHz": 2.98, "highest_NQR_line_MHz": 0.639}, "Pt": {"Vzz_1e21_V_per_m2": null}, "O1": {"Vzz_1e21_V_per_m2": -8.38, "asymmetry": 0.0, "Vzz_axis": "along c", "isotope": "17O", "quadrupole_coupling_size_MHz": 5.19, "highest_NQR_line_MHz": 1.56}, "O2": {"Vzz_1e21_V_per_m2": -13.9, "asymmetry": 0.52, "Vzz_axis": "at 88° to its shortest bond (to Pt)", "isotope": "17O", "quadrupole_coupling_size_MHz": 8.58, "highest_NQR_line_MHz": 2.46}}}, "ground_state": {"method": "r²SCAN", "program": "dft", "energy_above_hull_meV_per_atom": 0, "magnetic_order": "none"}, "notes_on_the_results": {"notes": ["In 10²¹ V/m², Vzz comes out as +20.5 (asymmetry 0.29) at Pt. That isn't given as a value, since it's what is left of large parts that cancel, on which our codes have disagreed.", "By Löwdin's projections, O1's p orbital along the axis of Vzz holds 1.74 electrons, and the two across it 1.55 each on average; O2's p orbital along the axis of Vzz holds 1.86 electrons, and the two across it 1.55 each on average. These counts move charge from anions to cations, so they compare only between sites with like neighbours, and to about 0.03 electron. They can explain a change of tens of percent in a gradient, but no smaller one.", "The remaining notes are on the crystal's structure and ground state.", "Learned potentials relaxed some other structures of this formula and put them higher, and DFT didn't calculate them, so one may still be lower."]}, "run_times": {"this_property": ["r²SCAN single point with electric field gradients (13 atoms, 6×6×6 k-mesh): 6 s on 4 vCPUs (AMD EPYC).", "r²SCAN single point (13 atoms, 6×6×6 k-mesh): 9 s on 4 vCPUs (AMD EPYC).", "Together these used 60 vCPU-seconds."]}}